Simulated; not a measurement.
{"step": "Ga–H + H in a bond of the channel → bare Ga + H₂, in a cell of charge +1", "site": "a dangling bond on Ga, backed by three As", "place": "1.0 Å into the GaAs from interface 2, the lower (110) face of GaAs under HfO₂", "stack": "HfO₂ on GaAs(110)", "series": ["H that takes the H off one passivated site (at H104, a dangling bond on Ga, backed by three As) in a stack of HfO₂ on GaAs(110), by that H", "the step X–H + H in a bond of the channel → bare X + H₂, in a cell of charge +1 (X is the site's own atom), at the dangling bonds in a stack of HfO₂ on GaAs(110)"], "model": "The clean cell has 217 atoms and is 11.3 × 12.0 Å in the plane. It repeats 16 Å of GaAs and 11 Å of amorphous HfO₂, with no vacuum. The cell is a periodic stack of 16 Å of GaAs(110), at its own r²SCAN lattice in the plane, and 11 Å of amorphous HfO₂, of about 9.7 g/cm³. The channel's two faces have 10 As–Hf, 10 Ga–O, 2 Ga–H and 2 As–H bonds. The film has just enough oxygen to close every shell. The learned potentials NEP89 and PET-MAD melted the film and cooled it over about 160 ps, with restraints that kept the faces' chosen bonds, the layers and a small dipole, and kept it from crystallising. It was chosen from several such quenches for a clean gap and a weak field in the channel, in r²SCAN. r²SCAN made and undid 12 defects in it, to let it settle, and relaxed its atoms and its period. A real interface has many local structures, and this is only one model. Its faces' As was allowed to bond to the film's metal but not to O, which sets a large dipole. One As atom there is threefold. In HSE06 the film's bands, and probably its defects' levels with them, lie 1.1 eV lower against the channel than on a cation-terminated (001) face, and the barrier for electrons is 1.0 eV in place of 2.1.", "method": "Plane-wave PAW DFT in our DFT code, with waves that fade out about a cutoff of 510 eV and end at 561, the one k-point (¼, ¼, ¼) and 0.01 eV of Gaussian smearing. A model of springs sketched routes for this step, with its possible partners and the sides from which they meet. A learned potential followed those, and proposed 4 routes. The meta-GGA r²SCAN took a single point at each one's top, and relaxed the ends of each, with all atoms free in a fixed lattice. It ran a climbing-image nudged elastic band of five inner images on 1 of them. The screened hybrid HSE06 then relaxed that route's ends and band again. The values in the double range-separated hybrid HISS are single points on HSE06's structures. A charge's periodic images are removed by this study's own solution of Komsa and Pasquarello's model for layered dielectrics. A band edge is the bulk's in the same functional, lined up by the potential in its layer. Every functional's start, top and end were solved with a search for lower electronic states. This is one step at one site of one model, and another mechanism can be lower. The energies have no vibrations, tunnelling or temperature.", "known_errors": "Against 10 measured activation energies of H₂'s reaction with dangling bonds and of the H's loss, with zero-point terms, HSE06 was 0.35 eV off on average (16% of their size). That missed our marks, but beat predicting no change between like cases. The others' mean misses were: HISS 0.36 eV (17%), r²SCAN 0.39 eV (18%). At the Si and Ge of a channel, its barriers counted from H₂ in the gas were on average 0.33 eV too low (21%), and its energies to free an H atom 0.48 eV too high (18%). Some of the measured barriers count from H₂ dissolved in the oxide, which could move that first error by 0.1 eV (6%) either way. Those are all in Si, SiGe, SiC or SiO₂, and no other material's, passivant's or step's energy was checked. This stack's HSE06 barrier for holes from GaAs into amorphous HfO₂, as a mean over its interfaces, is 0.92 eV (38%) over the median of 3 laboratories' measurements, which span 0.8 eV. This stack's HSE06 barrier for electrons from the valence edge of GaAs into amorphous HfO₂, as a mean over its interfaces, is 1.04 eV (32%) under one laboratory's measurement. In 162 cases drawn at random, a wider search from another seed found a top over 0.1 eV lower in r²SCAN for 11, by up to 1.05 eV (65% of its barrier). In 124 cases, VASP's r²SCAN barrier on the same structures differed by 0.01 eV on average (0.9%). A site alone was relaxed once from the clean stack's structure, with no search for lower forms. ", "notes": ["In HSE06 and r²SCAN H219 starts on As9 alone, and not midway in a bond."], "conventions": "The reaction energy is the end's less the start's. Each is this route's own local minimum, with the reactants or the products side by side, and their lowest form can lie well under it. Atoms keep their numbers in the clean stack, but for added ones and the site's own H, which follow those, and z runs across the layers. Each near atom is given in one periodic image, so a bond may cross the cell's edge. An IAO charge is an atom's charge in our DFT code's intrinsic atomic orbitals. This thin cell's gap is wider than the bulk's, so it can hold a carrier on atoms that it would leave in a thick layer.", "bonds_in_HSE06": {"broken": ["Ga2–H218", "As9–H219"], "formed": ["H218–H219"]}, "barrier_eV": {"HSE06": 1.08, "HISS": 1.31, "r²SCAN": 0.99}, "reverse_barrier_eV": {"HSE06": 0.73, "HISS": 0.84, "r²SCAN": 0.66}, "reaction_energy_eV": {"HSE06": 0.35, "HISS": 0.47, "r²SCAN": 0.33}, "eV over the neutral dangling bond alone, H₂ in the gas and a hole at the valence edge of GaAs": {"start": {"HSE06": -1.25, "HISS": -1.63, "r²SCAN": -0.98}, "top": {"HSE06": -0.17, "HISS": -0.32, "r²SCAN": 0.01}, "end": {"HSE06": -0.9, "HISS": -1.16, "r²SCAN": -0.65}}, "agreement_of_the_functionals": {"spread_of_the_barrier": "0.32 eV, or 30% of HSE06's barrier", "all_give_the_reaction_energy_one_sign": true}, "paths": {"HSE06": {"distance_along_it_angstrom": [0.0, 0.84, 1.2, 1.81, 2.44, 3.39, 3.86], "uncorrected_energy_eV": [0.0, 0.23, 0.49, 1.08, 0.54, 0.36, 0.35], "lengths_angstrom": {"Ga2–H218": [1.57, 1.57, 1.59, 1.81, 2.27, 2.37, 2.4], "As9–H219": [1.51, 1.52, 1.54, 1.79, 2.25, 2.78, 3.11], "Ga19–H219": [3.27, 3.07, 2.96, 2.9, 2.99, 3.25, 3.48], "H218–H219": [3.2, 2.31, 1.91, 1.12, 0.77, 0.75, 0.75]}}, "r²SCAN": {"distance_along_it_angstrom": [0.0, 0.85, 1.78, 2.35, 2.9, 3.41, 3.91], "uncorrected_energy_eV": [0.0, 0.23, 0.99, 0.56, 0.38, 0.34, 0.33], "lengths_angstrom": {"Ga2–H218": [1.56, 1.57, 1.8, 2.2, 2.4, 2.37, 2.39], "As9–H219": [1.51, 1.52, 1.78, 2.22, 2.49, 2.78, 3.12], "Ga19–H219": [3.27, 3.07, 2.91, 2.99, 3.08, 3.25, 3.52], "H218–H219": [3.21, 2.31, 1.14, 0.78, 0.75, 0.75, 0.75]}}}, "hydrogen's_vibrations_in_r²SCAN": {"moving_atoms_with_all_others_held": ["H218", "H219"], "harmonic_modes_per_cm": {"start": [500, 561, 566, 689, 1871, 2171], "top": ["1162i", 515, 788, 913, 1025, 1285], "end": [53, 242, 306, 385, 547, 4282]}, "zero_point_energy_to_add_eV": {"barrier": {"H": -0.114, "D": -0.08}, "reverse_barrier": {"H": -0.08, "D": -0.057}, "reaction_energy": {"H": -0.034, "D": -0.024}}}, "rates": {"about": "Estimates as (kT/h) exp(−barrier/kT), with any zero-point term above, and with no entropy or tunnelling. They are for atoms that already lie as at that end, so the supply of a reactant isn't in them. A barrier under 0.15 eV has none, nor has a path with no top between its ends, or an end that is held or that lies over a dip. The isotope ratio is from the harmonic partition functions of the modes above. An error of 0.1 eV is a factor of 18 at 125 °C, and of 6 at 400 °C.", "forward at 125 °C": {"log10_per_second": {"HSE06": 0.7, "HISS": -2.2, "r²SCAN": 1.8}, "spread_in_decades": 4.0, "rate_over_that_with_D_for_every_moving_H": 3.1}, "forward at 400 °C": {"log10_per_second": {"HSE06": 5.9, "HISS": 4.2, "r²SCAN": 6.6}, "spread_in_decades": 2.4, "rate_over_that_with_D_for_every_moving_H": 2.1}, "reverse at 125 °C": {"log10_per_second": {"HSE06": 4.7, "HISS": 3.3, "r²SCAN": 5.6}, "spread_in_decades": 2.3, "rate_over_that_with_D_for_every_moving_H": 4.0}, "reverse at 400 °C": {"log10_per_second": {"HSE06": 8.3, "HISS": 7.5, "r²SCAN": 8.8}, "spread_in_decades": 1.3, "rate_over_that_with_D_for_every_moving_H": 2.7}}, "electrons_in_HSE06": {"gap of GaAs, eV": 1.25, "start": {"iao_charges": {"H218": -0.14, "H219": 0.01, "Ga2": 0.1, "As9": 0.01, "Ga19": 0.1}}, "top": {"iao_charges": {"H218": -0.12, "H219": 0.08, "Ga2": 0.17, "As9": -0.13, "Ga19": 0.09}, "localised orbitals over the valence edge of GaAs": [{"eV": 1.42, "spin": "both", "filling": 0.0, "largest_shares": {"Ga10": 0.13, "Ga2": 0.11, "As9": 0.1, "H219": 0.08}}]}, "end": {"iao_charges": {"H218": 0.02, "H219": 0.05, "Ga2": 0.26, "As9": -0.24, "Ga19": 0.09}}}, "ends_in_HSE06": {"start": [{"atom": "H218", "bonds_angstrom": {"Ga2": 1.568}}, {"atom": "H219", "bonds_angstrom": {"As9": 1.509}}, {"atom": "Ga2", "bonds_angstrom": {"H218": 1.568, "As14": 2.472, "As1": 2.493, "As3": 2.503}, "bond_angles_degrees": [100.1, 104.0, 108.2, 112.4, 116.3, 116.4]}, {"atom": "As9", "bonds_angstrom": {"H219": 1.509, "Ga8": 2.479, "Ga10": 2.495, "Ga19": 2.556}, "bond_angles_degrees": [103.9, 106.1, 108.4, 109.3, 109.5, 118.6]}, {"atom": "Ga19", "bonds_angstrom": {"As31": 2.439, "As14": 2.447, "As16": 2.463, "As9": 2.556}, "bond_angles_degrees": [107.7, 107.9, 109.3, 109.4, 110.3, 112.3]}], "end": [{"atom": "H218", "bonds_angstrom": {"H219": 0.75}}, {"atom": "H219", "bonds_angstrom": {"H218": 0.75}}, {"atom": "Ga2", "bonds_angstrom": {"As1": 2.418, "As14": 2.429, "As3": 2.437}, "bond_angles_degrees": [113.5, 118.8, 123.5]}, {"atom": "As9", "bonds_angstrom": {"Ga8": 2.456, "Ga10": 2.457, "Ga19": 2.503}, "bond_angles_degrees": [99.3, 99.9, 108.4]}, {"atom": "Ga19", "bonds_angstrom": {"As31": 2.475, "As16": 2.491, "As9": 2.503, "As14": 2.516}, "bond_angles_degrees": [101.5, 102.6, 103.9, 111.0, 113.1, 122.5]}]}, "near_atoms_in_HSE06_angstrom": {"start": {"H219": [0.99, -0.84, -0.39], "H218": [-1.45, 1.23, -0.29], "As9": [1.91, -0.59, 0.78], "O153": [-0.72, -0.41, -2.6], "Ga2": [-2.55, 1.27, 0.83], "Ga19": [0.34, -0.58, 2.8], "O132": [0.58, 2.18, -2.08], "Ga8": [2.92, 1.65, 0.52], "As14": [-1.11, 1.39, 2.84], "O105": [-1.93, -3.06, -0.78], "Hf184": [-1.12, 1.67, -3.14], "Hf200": [-1.91, -2.01, -2.55], "As16": [-1.09, -2.58, 2.79], "O138": [0.23, -2.77, -2.78], "O186": [2.56, -0.22, -3.04], "Hf113": [0.93, -1.11, -3.73], "As7": [1.51, 3.64, 0.69], "O209": [-2.91, 1.85, -2.25], "Ga10": [3.41, -2.58, 0.91], "O107": [3.48, 2.02, -1.3], "As3": [-4.13, -0.67, 0.7], "O167": [-3.61, -0.96, -2.43], "O118": [-1.33, 3.68, -2.33], "H110": [1.07, -4.52, -0.17], "As1": [-4.05, 3.27, 0.83], "As31": [1.72, -0.59, 4.82], "As20": [4.45, 1.42, 2.61], "Hf214": [-3.31, 3.89, -1.83], "Ga28": [-2.47, 1.4, 4.88], "Ga13": [-5.34, -0.54, 2.8], "Ga18": [-5.38, 3.33, 2.86]}, "top, those over 0.1 Å from the start": {"H219": [0.0, 0.0, 0.0], "H218": [-0.99, 0.53, -0.01], "As9": [1.61, -0.5, 0.61], "Ga2": [-2.44, 1.1, 0.92], "Ga10": [3.25, -2.49, 0.8], "H110": [1.01, -4.61, -0.16], "As1": [-3.89, 3.17, 0.83]}, "end, those over 0.1 Å from the start": {"H219": [-0.82, 1.06, -0.16], "H218": [-1.38, 0.68, -0.49], "As9": [1.7, -0.67, 0.39], "Ga2": [-2.89, 1.3, 1.27], "Ga19": [0.51, -0.63, 2.59], "Ga8": [2.86, 1.5, 0.5], "Ga10": [3.34, -2.44, 0.86], "As1": [-4.12, 3.34, 0.85]}}, "run_times": ["r²SCAN relaxation in our DFT code (217 atoms): 143 s on 16 vCPUs (AMD EPYC).", "r²SCAN single point with a search for lower states in our DFT code, 5 runs (216 to 218 atoms): 244 to 759 s each on 32 vCPUs (AMD EPYC, Intel Xeon).", "sketches of the reaction's routes from a model of springs: 6 s on 2 vCPUs (AMD EPYC).", "searches for saddles and their ends with a learned potential, and not DFT (218 atoms): 43 s on one shared H100.", "r²SCAN single point in our DFT code, 4 runs (218 atoms): 93 to 173 s each on 16 vCPUs (AMD EPYC, AMD EPYC 9755, Intel Xeon).", "r²SCAN relaxation of a reaction's end in our DFT code, 8 runs (218 atoms): 166 to 1,189 s each on 16 vCPUs (AMD EPYC, Intel Xeon, Intel Xeon 6975P-C).", "r²SCAN elastic band in our DFT code (218 atoms): 863 s on 32 vCPUs (AMD EPYC).", "r²SCAN relaxation of a reaction's end in our DFT code (216 atoms): 268 s on 32 vCPUs (AMD EPYC).", "HSE06 relaxation in our DFT code (217 atoms): 416 s on 32 vCPUs (AMD EPYC).", "HSE06 single point with a search for lower states in our DFT code, 5 runs (216 to 218 atoms): 64 to 74 s each on one H100.", "HSE06 relaxation of a reaction's end in our DFT code, 2 runs (216 to 218 atoms): 925 to 1,020 s each on 32 vCPUs (Intel Xeon).", "HSE06 relaxation of a reaction's end in our DFT code (218 atoms): 23 s on one H100.", "HSE06 elastic band in our DFT code (218 atoms): 142 s on one H100.", "HISS single point with a search for lower states in our DFT code, 4 runs (216 to 218 atoms): 79 to 103 s each on one H100.", "HISS single point with a search for lower states in our DFT code (217 atoms): 97 s on one H200.", "r²SCAN displacements of hydrogen in our DFT code, 3 runs (218 atoms): 931 to 1,112 s each on 16 vCPUs (AMD EPYC, Intel Xeon)."]}